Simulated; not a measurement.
{"formula": "RhTe6Cl3", "space_group": "R-3c", "property": "electric field gradients and quadrupole couplings", "method": {"name": "r²SCAN+rVV10", "program": "dft", "known_error": "In our tests on 74 crystals, 83 quadrupole couplings of various elements lay typically 10% from the measured ones, and within 25% four times in five, though small ones can be far off."}, "notes": ["The gradients are for atoms at rest. Vzz is the tensor's principal value of largest size. A coupling is the size of eQVzz/h, for the isotope's tabulated quadrupole moment Q (Stone, IAEA, INDC(NDS)-0833, 2021).", "Spin–orbit coupling is left out, which can move the gradients at and beside Te. In our tests it moved some heavy elements' by next to nothing, and Bi's in Bi₂Se₃ by over half.", "The remaining notes are on the crystal's structure and ground state.", "In our tests on compounds of Rh, Ir, Pd, Pt or Au with oxygen or a halogen, the gap in r²SCAN+rVV10 was typically 30 to 50% narrower than HSE06's, which may itself be too wide.", "With spin–orbit coupling a gap in r²SCAN+rVV10 is usually too narrow, so it needn't be nearer the real one than the gap without."], "caution": "The crystal's structure or ground state is in some doubt; see the notes after the results.", "values": {"sites": {"Rh": {"Vzz_1e21_V_per_m2": -1.87, "asymmetry": 0.0}, "Te": {"Vzz_1e21_V_per_m2": 55.8, "asymmetry": 0.6}, "Cl": {"Vzz_1e21_V_per_m2": -9.3, "asymmetry": 0.1, "Vzz_axis": "at 88° to its shortest bond (to Te)", "isotope": "35Cl", "quadrupole_coupling_size_MHz": 18.4, "highest_NQR_line_MHz": 9.2}}}, "structure": {"cell": {"a": 14.403, "c": 9.692}, "sites": [["Rh", "6a", 0, 0, 0.25], ["Te", "36f", 0.0782, 0.1766, 0.0941], ["Cl", "18e", 0.7318, 0, 0.25]], "relaxed_in": "r²SCAN+rVV10", "starting_structure": "a calculated one from the Materials Project"}, "ground_state": {"method": "r²SCAN+rVV10", "program": "dft", "energy_above_hull_meV_per_atom": 0, "magnetic_order": "none"}, "notes_on_the_results": {"notes": ["Among the atoms of Cl, Vzz lies along 3 different directions.", "By Löwdin's projections, Cl's p orbital along the axis of Vzz holds 1.96 electrons, and the two across it 1.76 each on average. These counts move charge from anions to cations, so they compare only between sites with like neighbours, and to about 0.03 electron. In our tests an imbalance of under 0.2 electron followed the gradient poorly.", "The remaining notes are on the crystal's structure and ground state.", "The ground state's band edges weren't searched for again with spin–orbit coupling, so its gap with that may be too wide."]}, "run_times": {"this_property": ["r²SCAN+rVV10 single point with electric field gradients (20 atoms, 80 k-points): 15 s on 16 vCPUs (AMD EPYC).", "r²SCAN+rVV10 single point (20 atoms, 80 k-points): 17 s on 16 vCPUs (AMD EPYC).", "Together these used 8.5 vCPU-minutes."]}}